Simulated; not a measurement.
{"formula": "MgWO4", "space_group": "I4_1/amd", "property": "refractive index and optical absorption", "method": {"name": "r²SCAN by independent particles, moved to HSE06's gap, without excitons, local fields, phonons or spin–orbit coupling", "program": "dft", "known_error": "In our tests on 54 crystals with direct gaps over 1.2 eV, it missed the refractive index measured below the gap by 3% on average, while Abbe numbers were about a quarter too high, and absorption near the edge was often only half the measured."}, "notes": ["If p, d or f levels of W form a band edge, spin–orbit coupling mixes them, which can brighten a weak or forbidden transition, though not one that parity forbids, and can shrink the spread between polarisations.", "The onsets share the error of HSE06's gap. In our tests on 35 oxides of early transition metals to which it gave over 4 eV, HSE06's gap was always wider than the measured one, mostly an edge of absorption, by 1.0 eV on average.", "The remaining notes are on the crystal's structure and ground state.", "In a wide-gap oxide of Ti, V, Nb, Ta, Mo or W, the gap in r²SCAN is typically 0 to 15% below the measured edge of absorption, by our tests."], "caution": "The crystal's structure or ground state is in some doubt; see the notes after the results.", "structure": {"origin_choice": 2, "cell": {"a": 6.719, "c": 6.742}, "sites": [["Mg", "4a", 0, 0.75, 0.125], ["W", "4b", 0, 0.25, 0.375], ["O", "16h", 0, 0.0378, 0.2178]], "relaxed_in": "r²SCAN", "starting_structure": "a guess, made by putting other elements into a known structure and scaling its cell"}, "values": {"refractive_index_at_long_wavelengths": 1.92, "electronic_permittivity": 3.68, "refractive_index_at_589_nm": 1.95, "refractive_index_at_589_nm_by_polarisation": {"across c": 1.93, "along c": 1.99}, "birefringence_at_long_wavelengths": 0.053, "birefringence_at_589_nm": 0.056, "abbe_number": 39, "onset_of_direct_absorption_at_1_per_μm_eV": 6.24, "onset_above_band_gap_eV": 0.17, "onset_of_direct_absorption_at_10_per_μm_eV": 6.51, "direct_absorption_at_589_nm_per_μm": 0, "efficiency_of_an_ideal_solar_cell_0.5_μm_thick_by_direct_absorption_percent": 0.0}, "measured": ["Measured on MgWO4 (P2/c): refractive index 2.2027 (at 633 nm, greatest principal value, prism coupler).", "Measured on MgWO4 (P2/c): refractive index 2.016 (at 1064 nm, middle principal value, prisms).", "Measured on MgWO4 (P2/c): refractive index 2.167 (at 1064 nm, greatest principal value, prisms).", "Measured on MgWO4 (P2/c): refractive index 1.988 (at 633 nm, least principal value, prism coupler).", "Measured on MgWO4 (P2/c): refractive index 2.0478 (at 633 nm, middle principal value, prism coupler)."], "ground_state": {"method": "r²SCAN", "program": "dft", "energy_above_hull_meV_per_atom": 135, "magnetic_order": "none"}, "notes_on_the_results": {"notes": ["Every transition is moved up by 1.11 eV, which makes the least direct gap 6.07 eV, as in HSE06. That is also its band gap.", "The transition across r²SCAN's least direct gap, at Γ, is forbidden or nearly so: its Kane energy 2|p|²/m is under 0.01 eV. The first transition at that point whose mean Kane energy is 1 eV or more lies 0.20 eV higher.", "Some polarisation reaches 1 per μm at 6.23 eV, and at 6.52 eV all of them do, a spread of 0.29 eV. By axis, it is first reached at 6.23 eV across c and 6.52 eV along c.", "Up to 13 eV, the mean ε₂, smoothed by 0.1 eV, has peaks of 7.6 at 6.9 eV and 6.4 at 10.6 eV.", "The remaining notes are on the crystal's structure and ground state.", "The crystal lies 135 meV per atom above another structure of this formula, a measured one (COD 9013903) in space group P2/c."]}, "run_times": {"this_property": ["HSE06 single point with band energies (12 atoms, 32 k-points, bands at 1 k-point): 16 s on 16 vCPUs (Intel Xeon).", "r²SCAN single point with independent-particle optics (12 atoms, 5×5×5 k-mesh, 93 bands, k·p interpolation between the k-points): 31 s on 4 vCPUs (Intel Xeon).", "r²SCAN single point with independent-particle optics (12 atoms, 5×5×5 k-mesh, 1 k-point for the optics, 33 empty bands): 9 s on 4 vCPUs (Intel Xeon).", "Together these used 6.9 vCPU-minutes."]}}